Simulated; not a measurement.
{"formula": "Ca4IrBi", "space_group": "C2/c", "property": "electric field gradients and quadrupole couplings", "method": {"name": "r²SCAN", "program": "dft", "known_error": "These runs use the DFT code's usual PAW data, as the ground state did."}, "notes": ["Spin–orbit coupling is left out, which can move the gradients at and beside Ir and Bi. In our tests it moved some heavy elements' by next to nothing, and Bi's in Bi₂Se₃ by over half.", "The gradients are those of the magnetic state, whose order, uneven filling of the orbitals or slight distortion can give a site a gradient or an asymmetry that the structure's symmetry forbids. Where it makes a site's atoms differ, the largest is given. An NQR line leaves out the hyperfine field of that order, which would split it."], "caution": "Some of these results are doubtful; see the notes after them.", "structure": {"cell": {"a": 9.386, "b": 14.015, "c": 6.319, "beta": 117.31}, "sites": [["Ca", "8f", 0.1122, 0.1655, 0.0735], ["Ca", "8f", 0.2237, 0.4386, 0.317], ["Ir", "4e", 0, 0.0009, 0.25], ["Bi", "4e", 0, 0.6348, 0.25]], "relaxed_in": "r²SCAN", "starting_structure": "a calculated one from the Alexandria database"}, "values": {"sites": {"Ca1": {"Vzz_1e21_V_per_m2": -2.52, "asymmetry": 0.22, "isotope": "43Ca", "quadrupole_coupling_size_MHz": 2.49, "highest_NQR_line_MHz": 0.531}, "Ca2": {"Vzz_1e21_V_per_m2": -2.71, "asymmetry": 0.51, "isotope": "43Ca", "quadrupole_coupling_size_MHz": 2.68, "highest_NQR_line_MHz": 0.558}, "Ir": {"Vzz_1e21_V_per_m2": -30.7, "asymmetry": 0.32, "isotope": "191Ir", "quadrupole_coupling_size_MHz": 606, "highest_NQR_line_MHz": 308}, "Bi": {"Vzz_1e21_V_per_m2": 24.2, "asymmetry": 0.07, "Vzz_axis": "at 64° to its shortest bond (to Ca)", "isotope": "209Bi", "quadrupole_coupling_size_MHz": 247, "highest_NQR_line_MHz": 41.2}}}, "ground_state": {"method": "r²SCAN", "program": "dft", "energy_above_hull_meV_per_atom": 36, "magnetic_order": "ferromagnetic", "kind_of_order_is_decided_in_this_method": false}, "notes_on_the_results": {"notes": ["The gradients are for atoms at rest. Vzz is the tensor's principal value of largest size. A coupling is the size of eQVzz/h, for the isotope's tabulated quadrupole moment Q (Stone, IAEA, INDC(NDS)-0833, 2021, and for Bi arXiv:2503.19488). A site's number counts its element's sites in the structure's order.", "The gradient at Ir is less sure than the known error says.", "At Ca1, Ca2 and Ir, a coarser mesh of k-points may change the gradient by up to a quarter, or by 0.04 × 10²¹ V/m² where it is small.", "The remaining notes are on the crystal's structure and ground state.", "The magnetic order is undecided, since a rougher run with opposed spins, which are slight within the atomic spheres, ended near or below parallel spins and wasn't followed up. DFT often gives a metal weak moments that the real one lacks, so this one's may not be real."]}, "run_times": {"this_property": ["r²SCAN single point with electric field gradients (12 atoms, 528 k-points, spin-polarised): 2.2 min on 16 vCPUs (Intel Xeon).", "r²SCAN single point with electric field gradients on a coarser k-mesh as a check (12 atoms, 288 k-points, spin-polarised): 3.6 min on 16 vCPUs (Intel Xeon).", "Together these used 93 vCPU-minutes."]}}